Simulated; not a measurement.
{"formula": "V3MnAl2", "space_group": "P4mm", "property": "optical response and colour of a metal", "method": {"name": "r²SCAN", "program": "dft", "known_error": "In our tests on 21 metals, its reflectance near 633 nm missed the measured one by 4 percentage points in the median, but by 19 to 28 in copper, TiN and AuAl₂, and in an earlier test by 38 in VN."}, "notes": ["The spectrum is that of independent particles, without local fields or spin–orbit coupling. The free electrons' damping isn't calculated, but taken as 0.1 eV. The transitions between bands are smeared by 0.1 eV, and their lifetimes, which would smooth peaks and dips, are left out.", "A reflectance is a flat surface's at normal incidence, and the colour is that of its mirror reflection in daylight. They and ε are means over polarisations. The film is free-standing and has that mean ε, and the sunlight is AM1.5G. The sphere is far smaller than the wavelength, and a value for a range is a mean over photon energy. The dip is the lowest clear local minimum from 390 to 750 nm, and its place is only rough.", "These are the figures of the magnetic order that is given, and can change much with that order. The plasma energy and colour can be far off if the moments are false.", "The lowest plasmon is taken as the first energy at which ε₁ rises through zero with an ε₂ under 2, or under 5 if that zero is sharp. The strongest peak of energy loss can lie far higher. Over 8 eV ε₁ often grazes zero, so the plasmon can be many eV wide, and another zero could have counted. Its energy hasn't been tested against measurement.", "The remaining notes are on the crystal's structure and ground state.", "r²SCAN can give a metal moments that are too large, or that the real one lacks, and can choose the wrong order.", "r²SCAN's large moments on V made several metals' volumes over 5% too large in our tests."], "values": {"unscreened_plasma_energy_of_free_electrons_eV": 2.46, "least_unscreened_plasma_energy_over_polarisations_eV": 0.46, "polarisation_of_plasmon_and_onset": "across c", "lowest_plasmon_eV": 17.96, "interband_onset_eV": null, "reflectance_percent": {"450 nm": 52, "550 nm": 53, "633 nm": 54, "650 nm": 54}, "permittivity_at_633_nm": {"ε1": 9.8, "ε2": 26}, "dip_in_reflectance": {"wavelength_nm": 480, "reflectance_percent": 51}, "interband_ε2": {"0.5 eV": 13, "0.75 eV": 16, "1 eV": 19, "1.25 eV": 20, "1.5 eV": 30, "2 eV": 25, "3 eV": 22, "5 eV": 8.3}, "colour_CIELAB": {"L*": 78, "a*": 0, "b*": 1, "C*": 1}, "sunlight_absorbed_by_an_opaque_piece_percent": 47, "daylight_through_a_10_nm_film_percent": 18, "width_of_hyperbolic_range_eV": 0.0, "absorption_of_a_small_sphere_in_water_um2_per_um3": {"400 to 700 nm": 9.8, "700 to 1350 nm": 2.9}, "mean_interband_ε2_from_800_to_2500_nm": 20}, "structure": {"cell": {"a": 3.161, "c": 8.567}, "sites": [["V", "1a", 0, 0, 0], ["V", "1a", 0, 0, 0.3619], ["V", "1b", 0.5, 0.5, 0.5028], ["Mn", "1b", 0.5, 0.5, 0.8541], ["Al", "1a", 0, 0, 0.6775], ["Al", "1b", 0.5, 0.5, 0.1833]], "relaxed_in": "r²SCAN", "starting_structure": "a guess, made by putting other elements into another crystal's structure, and relaxing or resizing it with learned potentials"}, "ground_state": {"method": "r²SCAN", "program": "dft", "energy_above_hull_meV_per_atom": 36, "magnetic_order": "ferrimagnetic"}, "notes_on_the_results": {"notes": ["The free electrons' plasma energy is 2.46 eV (3.0 across c and 0.5 along c). The plasmon is given for light polarised across c, where the crystal conducts best. That polarisation's ε₁ first rises through zero at 0.49 eV, but with an ε₂ of 24 that is too damped to count as a plasmon. The lowest zero that is sharp, or has little loss, is the plasmon at 17.96 eV.", "Up to 8 eV, the mean ε₂ of the transitions between bands has local peaks of 31 at 1.6 eV and 9.4 at 7.0 eV. For light polarised across c, the ε₂ of the transitions between bands is already over 1 at 0.3 eV, the lowest energy that is looked at, so no onset is given. A clear window, in which it stays under 1 just above the plasmon, is looked for only where the plasmon lies under 5 eV.", "At 633 nm, depending on the polarisation, it reflects 52% across c and 57% along c, a contrast of 4 points by the unrounded values.", "The absorption of a small sphere of it in water has no strong, clear peak between 0.5 and 5 eV, but rises to 64 μm² per μm³ by 5 eV. The sphere's plasmon needs ε₁ near −3.5 and a small ε₂.", "From 6.35 eV to 6.77 eV, ε₁ is negative for one polarisation and positive for another, and that is the widest of several such stretches. But to count as hyperbolic it has to be larger in size than ε₂ in both, and no such range is 0.05 eV wide. Within that stretch it comes nearest at 6.61 eV, where ε is −1.1 + 6.8i across c and 0.93 + 6.0i along c."]}, "run_times": {"this_property": ["r²SCAN single point with independent-particle optics (6 atoms, 968 k-points, 484-point k-mesh for the optics, 78 bands, k·p interpolation between the k-points, spin-polarised): 98 s on 4 vCPUs (AMD EPYC)."]}}